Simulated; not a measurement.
{"formula": "BaAl2Ge2O8", "space_group": "C2/c", "property": "point defect", "of": {"defect": "Al on Ge's site", "site": ["Ge", "8f", 0.1389, 0.0693, 0.8946]}, "method": {"name": "r²SCAN supercell at one k-point, searched from several starting structures in PBEsol, relaxed in VASP, given its energies by single points in our DFT code, corrected for its size, and set against HSE06's band edges", "program": "VASP 6.6.1 for the supercells' structures, with our DFT code for their energies, our DFT code for the band edges and the permittivity, and pydefect 0.10.1 for the correction", "known_error": "This sort of defect wasn't checked systematically, but donors' levels deeper than 0.1 eV were 0.4 eV from measured ones on average, and anion vacancies' 0.6 eV; formation energies were 0.5 eV off for Schottky and Frenkel pairs, nearly all in halides, and a like calculation of neutral oxygen vacancies was 0.8 eV off. All those tests but the oxygen vacancies' had VASP's energies for the supercells, and not our DFT code's. The cells weren't relaxed again in our DFT code, which would usually change the energies only slightly. A capture's relaxation and emission peak are more sensitive to that."}, "notes": ["Charges from +1 to −1 were calculated, in a supercell of 104 atoms whose images lie 12.1 Å apart. There, at one mean-value k-point, away from Γ, VASP relaxed nine defect structures with PBEsol, and then, with r²SCAN, the best at each charge that the defect held. A relaxation stops, often at its first step in the second functional, once it is predicted to gain under 4 meV more in the first or 8 meV in the second, and that gain is counted. One that runs out of steps may have up to 50 meV left. The size correction (after Kumagai and Oba) uses a static permittivity of 6.1 to 9.1 by axis. Of two sites it is on the one that is lowest at a charge of −1, by 0.10 eV in PBEsol. Its other charges were started only there, and on another site its levels may differ.", "Each charge's spin was chosen in PBEsol, at a k-point that splits degenerate levels, so a higher one may be the true one. Only the nearest neighbours are listed, so longer bonds may be left out. HSE06 often makes so wide a gap too narrow, by a few tenths of an eV or, in the widest, by over 2 eV, so levels may lie further from one edge or both than is given, and one just inside the true gap may be missed. The edges' error also passes into the formation energies of charged states, and of those with a shallow or localised carrier.", "The remaining notes are on the crystal's structure and ground state.", "A real form can lie above another if it is made at high pressure or temperature. DFT can also misrank two forms, as r²SCAN puts rutile above anatase, and hcp Co above bcc.", "The gap in r²SCAN is typically 20 to 30% too narrow, by our tests."], "caution": "Some of these results are doubtful; see the notes after them.", "values": {"host_band_gap_eV": 5.93, "stable_charges": [0, -1], "further_charges_may_be_stable": true, "transition_levels": [{"charges": "0/-1", "above_valence_band_eV": 1.66, "below_conduction_band_eV": 4.27}], "formation_energy_with_fermi_level_at_valence_band_top_eV": {"0": 2.26, "-1": 3.92}, "formation_energy_with_fermi_level_in_mid_gap_eV": 0.96, "growth_for_these_energies": {"favours_the_defect": "most", "chemical_potentials_from_elements_at_0_K_eV": {"Al": -6.64, "Ge": -3.52}, "in_equilibrium_with": ["O₂ gas at 1000 K and 1 bar", "solid Ba₇Al₆₄O₁₀₃ from the Materials Project", "solid Ba₃Al₁₀GeO₂₀ (structure by analogy)"]}, "opposite_growth": {"chemical_potentials_from_elements_at_0_K_eV": {"Al": -4.16, "Ge": 0.0}, "in_equilibrium_with": ["elemental Ge", "solid BaGe₄O₉ from the Materials Project", "solid BaGeO₃ from OQMD"], "adds_to_formation_energy_eV": 1.04}, "unpaired_electrons": {"0": 1, "-1": 0}, "capture_of_a_carrier": {"charge_before": 0, "captures": "electron", "zero_phonon_line_eV": 4.26, "relaxation_energy_eV": 1.49, "mean_phonon_energy_meV": 65, "huang_rhys_factor": null, "classical_barrier_to_nonradiative_capture_eV": 1.3, "emission_peak_if_radiative_eV": 2.78, "emission_width_at_300_K_eV": 0.79}}, "structure": {"cell": {"a": 13.64, "b": 13.405, "c": 8.829, "beta": 100.95}, "sites": [["Ba", "8f", 0.1843, 0.2497, 0.2112], ["Al", "8f", 0.0769, 0.1308, 0.5255], ["Al", "8f", 0.1367, 0.4305, 0.8914], ["Ge", "8f", 0.0769, 0.3677, 0.5228], ["Ge", "8f", 0.1389, 0.0693, 0.8946], ["O", "8f", 0.0518, 0.3742, 0.9916], ["O", "8f", 0.0524, 0.1238, 0.9919], ["O", "8f", 0.1053, 0.2489, 0.4606], ["O", "8f", 0.1226, 0.4408, 0.3889], ["O", "8f", 0.1267, 0.059, 0.3921], ["O", "8f", 0.142, 0.1192, 0.7142], ["O", "8f", 0.1425, 0.3809, 0.7107], ["O", "8f", 0.249, 0.3826, 0.9987]], "relaxed_in": "r²SCAN", "starting_structure": "a measured one from the Crystallography Open Database"}, "ground_state": {"method": "r²SCAN", "program": "our DFT code", "energy_above_hull_meV_per_atom": 8, "magnetic_order": "none"}, "notes_on_the_results": {"notes": ["Aligned by the mean electrostatic potential, HSE06's valence-band top lies 0.84 eV below r²SCAN's, and its conduction-band bottom 0.32 eV above r²SCAN's, whose gap is 4.77 eV with the supercell's settings. Unless it is said below, a deep level stays put while those edges move, so its depth changes by that edge's shift.", "The formation energies and levels are from single points in our DFT code with r²SCAN, at the same k-point, on the structures that VASP relaxed: the perfect cell's and the defect's at charges of +1, 0 and −1. The elements' energies are our DFT code's too, as the chemical potentials are. The structures, the spins, the orbitals that decide which states count and the relaxation that follows a capture are VASP's. So are r²SCAN's own gap and band edges above, and the energy by which the perfect crystal traps a carrier, which therefore compares only roughly with the energies here.", "At a charge of −1, it has 4 O at 1.73 to 1.76 Å, where Ge had 4 O at 1.73 to 1.76 Å. At a charge of 0, with one unpaired electron and 88% of the atoms' spin on two O, it has 4 O at 1.70 to 1.77 Å, where Ge had 4 O at 1.73 to 1.76 Å. At a charge of +1, with two unpaired electrons and 52% of the atoms' spin on three O, it has 4 O at 1.73 Å, where Ge had 4 O at 1.73 to 1.76 Å.", "At a charge of 0 the defect can capture an electron from the conduction-band bottom, which frees 4.26 eV. The atoms then move, by 5.3 amu^½ Å in mass-weighted distance, and give 1.49 eV to phonons, so the emission peaks at 2.78 eV. Of that relaxation, 0.41 eV is the correction for the cell's size, mostly for the ions' polarisation beyond it. The motion and its forces are only those within the cell. By the forces that set off that motion, the phonons' mean energy is 65 meV, and so the Huang–Rhys factor is 23. That makes the band 0.73 eV wide at half its height in the cold, and 0.79 eV at 300 K. The two states' parabolas cross 1.3 eV up, which is the classical barrier to capture without light. Any error in HSE06's gap passes into these energies. Stiff modes rule the phonons' mean energy, and far softer ones the atoms' motion, so that Huang–Rhys factor can't be trusted. The electron is taken from its band's edge, though by this method it first traps itself in this crystal, by 0.46 eV, which would lower the zero-phonon line by as much. In our tests in GaN, this method's emission peaks were 0.15 to 0.9 eV too low.", "At a charge of +1, but for the move of the valence-band top to HSE06's, holes are bound hardly more deeply than in the perfect crystal, if at all, and may lie on the host. So that charge isn't counted. Whether a charge more positive than 0 is stable isn't known, since that turns on an energy that this method can't give.", "These numbers aren't settled, and are only for information. With the Fermi level at the valence-band top, the formation energy came out at 1.59 eV at a charge of +1. Counted from the valence-band top, the runs put the level (+1/0) at 0.67 eV.", "O₂ is taken as no richer than at 1000 K and 1 bar, and all else is at 0 K. With the Fermi level less than 2.01 eV below the conduction-band bottom its energy is below zero, so it would form until it had pushed the Fermi level back.", "The remaining notes are on the crystal's structure and ground state.", "The crystal lies 8 meV per atom above another structure of this formula, one built by analogy with a form of BaAl₂Si₂O₈, in space group P2_1/c."]}, "run_times": {"this_property": ["Our DFT code, r²SCAN single point (52 atoms, 12 k-points): 11 s on 16 vCPUs (AMD EPYC).", "Our DFT code, r²SCAN single point, 4 runs (104 atoms, 1 k-point): from 28 s to 3.0 min (spin-polarised, charged cell) on 4 vCPUs (Intel Xeon), summing to 6.3 min.", "Our DFT code, HSE06 single point (52 atoms, 8 k-points): 2.9 min on 32 vCPUs (AMD EPYC).", "Our DFT code, r²SCAN single point with band energies (52 atoms, 30 k-points, bands at 4 k-points): 19 s on 16 vCPUs (AMD EPYC).", "Our DFT code, r²SCAN DFPT Γ-point phonons, permittivity and Born charges with their ground state (52 atoms, 12 k-points, further k-points of its own for the field's response): 3.9 min on 16 vCPUs (AMD EPYC).", "pydefect, finite-size charge corrections, 10 runs: 2 to 3 s each on 4 vCPUs, summing to 21 s.", "Its runs, timed or not, include those on the perfect crystal, and any on an element, but not those behind its hull of competing phases."]}}